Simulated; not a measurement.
{"formula": "Ac2ZnCoO6", "space_group": "Fm-3m", "property": "effective masses", "method": {"name": "r²SCAN+U without spin–orbit coupling or phonons, as the bare bands' conductivity masses, averaged over each edge's carriers at 300 K", "program": "The DFT code and BoltzTraP2 26.3.1", "known_error": "We have no test on magnets, whose masses depend strongly on the functional and the U."}, "notes": ["The distance to the next band is the least at one k-point, among the states within 0.1 eV of the edge.", "The masses are averaged over magnetic domains.", "Spin–orbit coupling on its heavy atoms can change the masses markedly.", "The moments are held in their order, which a real crystal may have lost at 300 K. Another order, even of nearly the same energy, can halve or double a heavy mass.", "These masses can depend strongly on the U, and with the same U two codes differed by a quarter in one of our tests. Real carriers in such a crystal may hop as small polarons, which are left out.", "The remaining notes are on the crystal's structure and ground state.", "In our tests on oxides, the gap in r²SCAN with a U missed measured ones by 0.5 eV on average, and was about as often too wide as too narrow.", "r²SCAN+U can choose the wrong magnetic order, or give one to a crystal that really has none."], "caution": "Some of these results are doubtful; see the notes after them.", "values": {"electron_mass_mₑ": 0.68, "electron_density_of_states_mass_mₑ": 0.67, "effective_density_of_conduction_states_at_300_K_per_cm3": 1.4e+19, "distance_to_the_next_conduction_band_of_its_spin_eV": 0.51, "hole_mass_mₑ": 1.1, "hole_density_of_states_mass_mₑ": 6.2, "effective_density_of_valence_states_at_300_K_per_cm3": 3.9e+20, "distance_to_the_next_valence_band_of_its_spin_eV": 0.0}, "structure": {"cell": {"a": 7.844}, "sites": [["Zn", "4a", 0, 0, 0], ["Co", "4b", 0.5, 0.5, 0.5], ["Ac", "8c", 0.25, 0.25, 0.25], ["O", "24e", 0.2594, 0, 0]], "relaxed_in": "r²SCAN+U (U = 2.3 eV on Co)", "starting_structure": "a calculated one from the Alexandria database"}, "ground_state": {"method": "r²SCAN+U", "program": "dft", "energy_above_hull_meV_per_atom": 0, "magnetic_order": "antiferromagnetic"}, "notes_on_the_results": {"notes": ["The gap of these bands, 1.08 eV, is well under HSE06's, 1.99, but HSE06 can overstate the gaps of such compounds, so either may be the nearer.", "The magnetic cell is twice as large as the crystal's primitive cell. That folds the bands, so the next band can be the same one, brought from another wavevector."]}, "run_times": {"this_property": ["r²SCAN+U single point with band energies, 7 runs (20 atoms, 216 k-points, spin-polarised): from 28 s (bands at 67 k-points) to 3.9 min (bands at 320 k-points) on 16 vCPUs, summing to 13 min.", "BoltzTraP2, band interpolation and Boltzmann transport (20 atoms, 20 bands, 750 irreducible k-points): 31 s on 4 vCPUs (AMD EPYC).", "Together these used 3.5 vCPU-hours."]}}